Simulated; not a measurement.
{"kind": "a ferroelectric domain wall's energy and its barrier to moving", "material": "MgSe", "phase": "wurtzite (P6₃mc), whose non-polar parent has flat hexagonal layers. That phase is assumed, and needn't be the stable one, nor switch in practice", "condition": "a bulk crystal strained across its polar axis, by −3% in both directions, with c relaxed, as in a film", "wall": "180° wall on (11-20), the armchair inversion boundary", "method": "Plane-wave PAW DFT at 0 K, with no applied field and no zero-point energy, in our DFT code, whose builds are named with the runs below. The main method is r²SCAN+rVV10, on whose forces the structures were relaxed. The periodic cell has 60 sites and two walls, and is 31 Å long. Its first two vectors are the single domain's, and its third was free, under that domain's own stress, so that the energies are enthalpies. The two domains were joined at a plane and relaxed, from 3 starts. The learned potential PET-MAD then relaxed 15 shaken or shifted copies of one wall, and DFT tried 2 of the other forms that it found. The step is a climbing elastic band of 7 images, on which one wall moves by 2.04 Å to its next like place, everywhere at once. PET-MAD relaxed 4 starting paths, and DFT 1 of them, with steps that the potential proposed. All that was done again in r²SCAN and PBEsol, each from its own relaxed crystal. The values in LDA and HSE06 are single points on the main method's structures, stretched to each one's own lattice, which tend to agree better than separate relaxations would. Our DFT code's energies are on a 3×3×1 k-mesh through Γ, where the relaxations had it shifted, at a cutoff of 450 eV (300 in HSE06). Its search for lower electronic states was on for each of those points, which were closed shells, without spin. A real wall moves far more easily, by small nuclei and with the help of heat.", "numerical_checks": "In a few early wurtzites and PbTiO₃, VASP's wall energies and barriers on the same structures lay within 3% of these. In 19 walls a search three times as wide changed no energy by over 0.1%, and lowered no barrier by over 3.4 mJ/m² (7%). In short cells of 17 wurtzites and PbTiO₃ the RPA's wall energies lay 3 to 14% over r²SCAN's, and its barriers within 9%. In AgI, CuI and CuBr its energies were 25 to 290% higher, and its barriers up to 41%. In nine fluorites its energies lay within 3%, but for the Pbca wall's, which were about 10 mJ/m² (35 to 71%) lower, and its barriers were up to 54% higher. In longer cells GaN's values moved by under 1%, and the energy and barrier of PbTiO₃'s 90° wall by 1.5 and 11%.", "series": ["The 180° wall on (11-20), the armchair inversion boundary, in bulk MgSe that is strained across its polar axis, changing the biaxial strain"], "lab_check": "No measured barrier or binding energy was found, nor any directly measured wall energy, so those are unchecked. The main method met five of six marks on walls' structure and gap, which were set beforehand. At GaN's (10-10) wall one domain's Ga layers lie 7.5 pm along c from the other's N layers, against a measured 8 ± 1 (7% less), and the wall expands by 4.7 pm, against 0 ± 4, which is the miss (1.7% of the planes' spacing; Labat et al., doi:10.1021/acsnano.5b03857). That plane is lower than (11-20), as is seen. The gap there is unchanged within 0.4%, where luminescence suggests a fall of 0.55% (arXiv:1607.04036). That met its mark only barely, so small changes of a gap shouldn't be trusted. In GaN with 31% Sc, the steps between facing columns are 2% larger for the metals, and 15% smaller for N, than those imaged in a film that its authors modelled at that share (arXiv:2312.08645).", "wall_energy_mJ_per_m2": {"r²SCAN+rVV10": 126.7, "r²SCAN": 114.5, "PBEsol": 110.9, "LDA": 123.6, "HSE06": 105.9}, "barrier_to_one_step_mJ_per_m2": {"r²SCAN+rVV10": 129.9, "r²SCAN": 128.0, "PBEsol": 119.4, "LDA": 127.5, "HSE06": 124.6}, "agreement": "The methods agree on the sign of the wall's energy, and span 16% of the largest value. The methods agree on the sign of the barrier, and span 8% of the largest value.", "frame": "The wall lies in the xy plane, with the domain A above it and B below, and a step moves it upwards, so that B grows. From the non-polar parent, A's cations are shifted against its anions towards +x, and B's towards −x, and at a 90° wall both towards +z as well. A row is a line of atoms along x.", "in_r²SCAN+rVV10": {"single_domain": {"lattice_Å": {"a": 4.082, "c": 6.974}, "tensile_stress_GPa": {"a": -2.7, "c": 0.0}, "change_of_polarisation_as_the_wall_passes_by_Berry_phases_µC_per_cm2": 112.4}, "expansion_across_the_wall_pm": 10, "offset_of_A's_cation_lattice_from_B's_along_x_and_y_pm": [124, 0], "rows_across_the_wall": {"columns": "element, height above the wall (Å), shift along x (Å) from the middle of its three anions in the basal plane and the two along c", "rows": ["Mg -7.1 -0.927", "Mg -7.1 -0.927", "Mg -5.1 -0.931", "Mg -5.1 -0.931", "Mg -3.1 -0.928", "Mg -3.1 -0.928", "Mg -1.0 -0.808", "Mg -1.0 -0.808", "Mg 1.0 0.808", "Mg 1.0 0.808", "Mg 3.1 0.928", "Mg 3.1 0.928", "Mg 5.1 0.931", "Mg 5.1 0.931", "Mg 7.1 0.928", "Mg 7.1 0.928"]}, "bonds_and_charges": {"about": "An ion's neighbours are the counter-ions within 1.27 times the mean of its three shortest bonds.", "in_a_domain": {"Mg": {"ions_by_number_of_neighbours": {"4": 2}, "shortest_mean_longest_bond_Å": [2.533, 2.54, 2.559], "least_and_most_Bader_charge": [1.65, 1.65]}, "Se": {"least_and_most_Bader_charge": [-1.65, -1.65]}}, "within_2.9_Å_of_the_wall": {"Mg": {"ions_by_number_of_neighbours": {"4": 4}, "shortest_mean_longest_bond_Å": [2.505, 2.533, 2.573], "least_and_most_Bader_charge": [1.65, 1.65]}, "Se": {"least_and_most_Bader_charge": [-1.65, -1.65]}}, "the_same_at_the_top_of_the_step": {"Mg": {"ions_by_number_of_neighbours": {"3": 1, "4": 5}, "shortest_mean_longest_bond_Å": [2.479, 2.525, 2.614], "least_and_most_Bader_charge": [1.65, 1.65]}, "Se": {"least_and_most_Bader_charge": [-1.66, -1.64]}}}, "step": {"wall's_area_in_the_cell_Å2": 49.3, "images'_energies_meV": [0, 64, 296, 399, 180, 399, 296, 63, 0], "share_of_the_step's_dipole_by_formal_charges": [0.0, 0.05, 0.17, 0.28, 0.5, 0.72, 0.84, 0.95, 1.0], "furthest_move": "Mg, by 1.25 Å", "order": "The cell's 2 moving rows go one after another."}}, "in_r²SCAN": {"lattice_Å": {"a": 4.095, "c": 6.991}, "tensile_stress_GPa": {"a": -2.8, "c": 0.0}, "change_of_polarisation_as_the_wall_passes_by_Berry_phases_µC_per_cm2": 111.4}, "in_PBEsol": {"lattice_Å": {"a": 4.094, "c": 6.98}, "tensile_stress_GPa": {"a": -2.4, "c": 0.0}, "change_of_polarisation_as_the_wall_passes_by_Berry_phases_µC_per_cm2": 111.3}, "band_edges": {"about": "On the k-mesh, with the potentials lined up in the middles of the domains.", "r²SCAN+rVV10": {"gap_of_a_single_domain_eV": 3.362, "gap_of_the_cell_with_walls_eV": 3.425, "shifts_of_its_valence_and_conduction_edges_eV": [-0.02, 0.05]}, "HSE06": {"gap_of_a_single_domain_eV": 3.655, "gap_of_the_cell_with_walls_eV": 3.725, "shifts_of_its_valence_and_conduction_edges_eV": [-0.02, 0.05]}}, "structure_in_r²SCAN+rVV10": {"about": "The atoms within 5.5 Å of the plane where the domains were joined, in Å.", "cell": [[6.974, 0.0, 0.0], [0.0, 7.071, 0.0], [-0.001, 3.535, 30.817]], "atoms": ["Mg -0.556 2.249 -5.151", "Mg 2.931 4.588 -5.151", "Se 0.373 4.606 -5.145", "Se 3.860 2.231 -5.144", "Mg -0.552 5.798 -3.105", "Mg 2.935 1.040 -3.105", "Se 0.384 1.072 -3.113", "Se 3.872 5.766 -3.113", "Mg -0.563 2.278 -1.111", "Mg 2.924 4.560 -1.110", "Se 0.352 4.610 -1.078", "Se 3.839 2.228 -1.078", "Mg 0.698 5.813 1.121", "Mg 4.185 1.025 1.121", "Se -0.217 1.074 1.088", "Se 3.270 5.764 1.088", "Mg 0.688 2.262 3.115", "Mg 4.175 4.576 3.115", "Se -0.249 4.607 3.124", "Se 3.238 2.231 3.124", "Mg 0.691 5.784 5.162", "Mg 4.179 1.053 5.162", "Se -0.237 1.070 5.154", "Se 3.250 5.768 5.154"]}, "run_times": ["r²SCAN+rVV10 relaxation of the unit cell in our DFT code, with starts or steps proposed by the learned potential PET-MAD, and its Berry phases, 2 runs (4 atoms): 32 to 45 s each on 8 vCPUs (AMD EPYC).", "r²SCAN+rVV10 relaxations and elastic bands of a clean wall in our DFT code, with starts or steps proposed by the learned potential PET-MAD (60 atoms): 952 s on 16 vCPUs (Intel Xeon 6975P-C).", "r²SCAN+rVV10 single points in our DFT code, with a search for lower electronic states (60 atoms): 67 s on 16 vCPUs (AMD EPYC).", "LDA relaxation of the unit cell in our DFT code, with starts or steps proposed by the learned potential PET-MAD, and its Berry phases, 2 runs (4 atoms): 45 to 144 s each on 8 vCPUs (Intel Xeon).", "LDA single points in our DFT code, with a search for lower electronic states (60 atoms): 76 s on 16 vCPUs (Intel Xeon).", "HSE06 relaxation of the unit cell in our DFT code, with starts or steps proposed by the learned potential PET-MAD, 2 runs (4 atoms): 87 to 109 s each on 8 vCPUs (Intel Xeon).", "HSE06 single points in our DFT code, with a search for lower electronic states (60 atoms): 912 s on 16 vCPUs (AMD EPYC).", "r²SCAN relaxation of the unit cell in our DFT code, with starts or steps proposed by the learned potential PET-MAD, and its Berry phases, 2 runs (4 atoms): 40 to 87 s each on 8 vCPUs (AMD EPYC, Intel Xeon).", "r²SCAN relaxations and elastic bands of a clean wall in our DFT code, with starts or steps proposed by the learned potential PET-MAD (60 atoms): 957 s on 16 vCPUs (Intel Xeon 6975P-C).", "r²SCAN single points in our DFT code, with a search for lower electronic states (60 atoms): 177 s on 16 vCPUs (Intel Xeon).", "PBEsol relaxation of the unit cell in our DFT code, with starts or steps proposed by the learned potential PET-MAD, and its Berry phases, 2 runs (4 atoms): 23 to 66 s each on 8 vCPUs (AMD EPYC, Intel Xeon).", "PBEsol relaxations and elastic bands of a clean wall in our DFT code, with starts or steps proposed by the learned potential PET-MAD (60 atoms): 922 s on 16 vCPUs (AMD EPYC 9755).", "PBEsol single points in our DFT code, with a search for lower electronic states (60 atoms): 80 s on 16 vCPUs (Intel Xeon 6975P-C)."]}